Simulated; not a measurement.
{"formula": "Ca2BrCl3", "space_group": "R-3m", "property": "Bader charges", "method": {"name": "r²SCAN+rVV10, with Bader's analysis of the density", "program": "our DFT code", "known_error": "In our tests on over 100 crystals, our DFT code's and VASP's mean charges of an element differed by 0.01 e in the median, and by about 0.3 e at most, in perchlorates, where our DFT code's match a calculation with all the electrons."}, "notes": ["A Bader charge is not an oxidation state: in a salt it's usually smaller, and in an alloy it also counts how the atoms share the space.", "Our own script averages the atoms' charges, and gives any maximum of the density on a bond between two like atoms of a non-metal or metalloid to those atoms.", "The remaining notes are on the crystal's structure and ground state.", "The gap of a halide in r²SCAN+rVV10 is typically 25 to 35% too narrow, by our tests."], "structure": {"cell": {"a": 8.262, "c": 17.484}, "sites": [["Ca", "3a", 0, 0, 0], ["Ca", "9e", 0.5, 0, 0], ["Br", "6c", 0, 0, 0.2406], ["Cl", "18h", 0.1652, 0.8348, 0.5888]], "relaxed_in": "r²SCAN+rVV10", "starting_structure": "a calculated one from the Alexandria database"}, "values": {"mean_charges_e": {"Ca": 1.59, "Br": -0.77, "Cl": -0.8}, "mean_basin_volumes_Å3": {"Ca": 13.4, "Br": 40.0, "Cl": 34.4}}, "ground_state": {"method": "r²SCAN+rVV10", "program": "our DFT code", "energy_above_hull_meV_per_atom": 24, "magnetic_order": "none"}, "run_times": {"this_property": ["Our DFT code, r²SCAN+rVV10 single point with Bader charges (12 atoms, 5×5×5 k-mesh): 43 s on 4 vCPUs (Intel Xeon)."]}}